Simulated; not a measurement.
{"formula": "K2CaHfSe4", "space_group": "P2/m", "property": "refractive index and optical absorption", "method": {"name": "r²SCAN+rVV10 by independent particles, moved to HSE06's gap, without excitons, local fields, phonons or spin–orbit coupling", "program": "dft", "known_error": "In our tests on 54 crystals with direct gaps over 1.2 eV, it missed the refractive index measured below the gap by 3% on average, while Abbe numbers were about a quarter too high, and absorption near the edge was often only half the measured."}, "notes": ["The onsets share the error of HSE06's gap. In our tests on 150 semiconductors to which it gave 1 to 4 eV, HSE06 missed the measured gap by 0.3 eV on average, and was up to about 1 eV too narrow in ionic ones.", "The remaining notes are on the crystal's structure and ground state.", "The gap in r²SCAN+rVV10 is typically 20 to 30% too narrow, by our tests."], "caution": "Some of these results are doubtful; see the notes after them.", "values": {"refractive_index_at_long_wavelengths": 2.38, "electronic_permittivity": 5.65, "refractive_index_at_589_nm": 2.59, "refractive_index_at_589_nm_by_polarisation": {"at 38° from c": 2.4, "at 21° from a": 2.67, "along b": 2.7}, "birefringence_at_long_wavelengths": 0.19, "birefringence_at_589_nm": 0.301, "abbe_number": null, "onset_of_direct_absorption_at_1_per_μm_eV": 1.93, "onset_above_band_gap_eV": 0.23, "onset_of_direct_absorption_at_10_per_μm_eV": 3.24, "direct_absorption_at_589_nm_per_μm": 1.9, "efficiency_of_an_ideal_solar_cell_0.5_μm_thick_by_direct_absorption_percent": 19.9}, "structure": {"cell": {"a": 7.166, "b": 4.055, "c": 7.847, "beta": 106.9}, "sites": [["K", "1a", 0, 0, 0], ["K", "1e", 0.5, 0.5, 0], ["Ca", "1f", 0, 0.5, 0.5], ["Hf", "1g", 0.5, 0, 0.5], ["Se", "2m", 0.2604, 0, 0.7038], ["Se", "2n", 0.2861, 0.5, 0.3003]], "relaxed_in": "r²SCAN+rVV10", "starting_structure": "a calculated one from the Alexandria database"}, "ground_state": {"method": "r²SCAN+rVV10", "program": "dft", "energy_above_hull_meV_per_atom": 27, "magnetic_order": "none"}, "notes_on_the_results": {"notes": ["Every transition is moved up by 0.48 eV, which makes the least direct gap 1.70 eV, as in HSE06. That is also its band gap.", "The transition across r²SCAN+rVV10's least direct gap, at Γ, is weak: its Kane energy 2|p|²/m is 0.20 eV, as a mean over polarisations. The first transition at that point whose mean Kane energy is 1 eV or more lies 1.43 eV higher.", "Some polarisation reaches 1 per μm at 1.75 eV, and at 3.14 eV all of them do, a spread of 1.39 eV. The first polarisation lies along b and the last at 20° from c, 90° apart.", "Up to 9 eV, the mean ε₂, smoothed by 0.1 eV, has peaks of 0.50 at 2.3 eV, 9.0 at 3.6 eV and 7.2 at 6.3 eV.", "Light of 589 nm lies above the direct gap, so the index there is the real part of a complex one, which we haven't tested and which can change fast with the wavelength. The mean index rises by 0.0937 from 656 to 486 nm, for an Abbe number of 17.0, which doesn't count, since the crystal absorbs at or near those wavelengths.", "Sunlight (AM1.5G) offers 22.4 mA/cm² above the band gap of 1.70 eV, of which a film 500 nm thick on a mirror, with no reflection at its front, absorbs 15.5. With only the radiative loss of a perfect absorber with that gap, a film's efficiency would be 19.9%.", "Spin–orbit coupling, which is left out, narrows the least direct gap by 0.07 eV, and may move the onsets by as much.", "The remaining notes are on the crystal's structure and ground state.", "The crystal lies 27 meV per atom above another structure of this formula, one from our own calculations in space group C2/c."]}, "run_times": {"this_property": ["HSE06 single point with band energies (8 atoms, 72 k-points, bands at 2 k-points): 56 s on 16 vCPUs (Intel Xeon).", "r²SCAN+rVV10 single point with independent-particle optics (8 atoms, 80 k-points, 109 bands, k·p interpolation between the k-points): 44 s on 4 vCPUs (Intel Xeon).", "r²SCAN+rVV10 single point with independent-particle optics (8 atoms, 80 k-points, 1 k-point for the optics, 23 empty bands): 29 s on 4 vCPUs (Intel Xeon).", "Together these used 20 vCPU-minutes."]}}